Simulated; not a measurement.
{"formula": "Cd4Al6MoO16", "space_group": "I-43m", "property": "point defect", "of": {"defect": "F on O's site", "site": ["O", "8c", 0.1105, 0.1105, 0.1105]}, "method": {"name": "HSE06 supercell at one k-point, with the atoms held where r²SCAN left them after a search in PBEsol, and corrected for its size", "program": "VASP 6.6.1, with our DFT code for the band gap and the permittivities, and pydefect 0.10.1 for the correction"}, "notes": ["Charges from +1 to −1 were calculated, in a supercell of 108 atoms whose images lie 13.0 Å apart. There, at one mean-value k-point, away from Γ, VASP relaxed twelve defect structures with PBEsol, and then, with r²SCAN, the best at each charge that the defect held. A relaxation stops, often at its first step in the second functional, once it is predicted to gain under 4 meV more in the first or 8 meV in the second, and that gain is counted. One that runs out of steps may have up to 50 meV left. The size correction (after Kumagai and Oba) uses a static permittivity of 6.6. Of two sites it is on the one that is lowest at a charge of +1, by 0.41 eV in PBEsol. Its other charges were started only there, and on another site its levels may differ.", "Only the nearest neighbours are listed, so longer bonds may be left out.", "In such a compound of Mo, HSE06's gap may be too wide as well as too narrow, and the levels' depths err with it.", "The remaining notes are on the crystal's structure and ground state.", "In a wide-gap oxide of Ti, V, Nb, Ta, Mo or W, the gap in r²SCAN is typically 0 to 15% below the measured edge of absorption, by our tests."], "caution": "Some of these results are doubtful; see the notes after them.", "values": {"host_band_gap_eV": 4.75, "stable_charges": null, "transition_levels": [{"charges": "+1/-1", "above_valence_band_eV": null, "below_conduction_band_eV": null}]}, "structure": {"cell": {"a": 9.209}, "sites": [["Cd", "8c", 0.2504, 0.2504, 0.2504], ["Al", "12d", 0.25, 0.5, 0], ["Mo", "2a", 0, 0, 0], ["O", "8c", 0.1105, 0.1105, 0.1105], ["O", "24g", 0.1444, 0.1444, 0.5658]], "relaxed_in": "r²SCAN", "starting_structure": "a calculated one from the Materials Cloud three-dimensional crystals database, as copied in the data set Massive Atomic Diversity"}, "ground_state": {"method": "r²SCAN", "program": "our DFT code", "energy_above_hull_meV_per_atom": 39, "magnetic_order": "none"}, "notes_on_the_results": {"notes": ["VASP then ran HSE06 on three of the defect's structures and on the perfect cell, with the atoms held. Those are the states that were stable in r²SCAN or might become so, and the hybrid hasn't tested any other charge. The valence-band top is the perfect cell's highest level, moved by r²SCAN's step from its k-point to the true top, and the gap of 4.7 eV is HSE06's by our DFT code.", "As the Fermi level rises through the gap, the defect's charge seems to go from +1 to −1. (+1/−1) isn't settled: at a charge of 0, the study in r²SCAN, with self-interaction taken out, traps its electron, and the hybrid binds it less than that study does, and by under 0.6 eV if at all, on a structure from that study. Whatever that state's energy, the charges +1 and −1 cross 4.35 eV above the valence-band top and 0.40 eV below the conduction-band bottom, so the donor level is at least that deep. The charge of −1 may not be stable at all, since the state at a charge of 0 may lie lower.", "Counting from the valence-band top, the study from r²SCAN's energies, in the same gap, has (+1/0) at 4.18 eV; (0/−1) unsettled at 4.43 eV. That study's energy at a charge of 0 isn't plain r²SCAN's, whose self-interaction tends to spread a carrier. The trapped electron's energy is taken from its orbital, as calculated in the same structure without that carrier. Not all of that study's levels are settled.", "At a charge of +1, it has 1 Mo at 1.87 Å, where O had 1 Mo at 1.76 Å. At a charge of −1, it has 1 Cd at 2.17 Å and 1 Mo at 2.22 Å, where O had 1 Mo at 1.76 Å and 1 Cd at 2.23 Å, and one Cd atom has moved 0.7 Å towards the defect's site.", "At a charge of +1, HSE06 leaves a force of 0.9 eV/Å, net of any in the perfect cell, on an atom, so that state might gain up to some tenths of an eV by relaxing. With self-interaction taken out, the study in r²SCAN traps an electron 0.57 eV from the conduction-band bottom, at a charge of 0. Methods can differ by half an eV or more on such a carrier, even on one structure.", "These further numbers aren't settled. A state at a charge of 0 isn't counted, since a carrier is bound less than in r²SCAN with its self-interaction taken out. If it is counted, then by HSE06's own states, at +1, 0 and −1, (+1/0) lies 0.01 eV inside the conduction band."], "on_the_method": {"known_error": "Twenty donors' levels were 0.13 eV from measured ones on average, but the eight deeper than 0.1 eV were 0.3 off and the worst 1.2."}}, "run_times": {"this_property": ["Our DFT code, r²SCAN single point (27 atoms, 3×3×3 k-mesh): 12 s on 4 vCPUs (AMD EPYC).", "Our DFT code, HSE06 single point with band energies (27 atoms, 3×3×3 k-mesh, bands at 1 k-point): 55 s on 16 vCPUs (AMD EPYC).", "Our DFT code, r²SCAN single point with band energies (27 atoms, 4×4×4 k-mesh, bands at 4 k-points): 16 s on 4 vCPUs (AMD EPYC).", "Our DFT code, r²SCAN DFPT Γ-point phonons, permittivity and Born charges with their ground state (27 atoms, 3×3×3 k-mesh, further k-points of its own for the field's response): 53 s on 16 vCPUs (AMD EPYC).", "pydefect, finite-size charge corrections, 16 runs: 2 to 5 s each on 4 vCPUs, summing to 43 s.", "Its runs, timed or not, include those on the perfect crystal, and the semilocal search for the defect's structures."]}}